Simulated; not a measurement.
{"formula": "BaSrAs2", "space_group": "P-62m", "property": "Bader charges", "method": {"name": "r²SCAN+rVV10, with Bader's analysis of the density", "program": "our DFT code", "known_error": "In our tests on over 100 crystals, our DFT code's and VASP's mean charges of an element differed by 0.01 e in the median, and by about 0.3 e at most, in perchlorates, where our DFT code's match a calculation with all the electrons."}, "notes": ["A Bader charge is not an oxidation state: in a salt it's usually smaller, and in an alloy it also counts how the atoms share the space.", "Our own script averages the atoms' charges, and gives any maximum of the density on a bond between two like atoms of a non-metal or metalloid to those atoms."], "caution": "The crystal's structure or ground state is in some doubt; see the notes after the results.", "structure": {"cell": {"a": 8.555, "c": 6.297}, "sites": [["Ba", "3f", 0.3098, 0, 0], ["Sr", "3g", 0.6481, 0, 0.5], ["As", "2e", 0, 0, 0.3056], ["As", "4h", "1/3", "2/3", 0.2092]], "relaxed_in": "r²SCAN+rVV10", "starting_structure": "a calculated one from the Open Quantum Materials Database"}, "values": {"mean_charges_e": {"Ba": 1.27, "Sr": 1.43, "As": -1.35}, "mean_basin_volumes_Å3": {"Ba": 29.1, "Sr": 22.6, "As": 40.7}}, "ground_state": {"method": "r²SCAN+rVV10", "program": "our DFT code", "energy_above_hull_meV_per_atom": 41, "magnetic_order": "none"}, "notes_on_the_results": {"notes": ["The remaining notes are on the crystal's structure and ground state.", "Another structure of this formula, one from OQMD in space group P-62m too but with its atoms arranged differently, lies 38 meV per atom below the crystal.", "In r²SCAN+rVV10, a gap as narrow as this crystal's is often half the real one, or less."]}, "run_times": {"this_property": ["Our DFT code, r²SCAN+rVV10 single point with Bader charges (12 atoms, 150 k-points): 32 s on 4 vCPUs (AMD EPYC)."]}}